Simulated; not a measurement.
{"formula": "Ca2AgGa3Al4", "space_group": "P-4m2", "property": "optical response and colour of a metal", "method": {"name": "r²SCAN", "program": "dft", "known_error": "In our tests on 21 metals, its reflectance near 633 nm missed the measured one by 4 percentage points in the median, but by 19 to 28 in copper, TiN and AuAl₂, and in an earlier test by 38 in VN."}, "notes": ["The spectrum is that of independent particles, without local fields or spin–orbit coupling. The free electrons' damping isn't calculated, but taken as 0.1 eV. The transitions between bands are smeared by 0.1 eV, and their lifetimes, which would smooth peaks and dips, are left out.", "A reflectance is a flat surface's at normal incidence, and the colour is that of its mirror reflection in daylight. They and ε are means over polarisations. The film is free-standing and has that mean ε, and the sunlight is AM1.5G. The sphere is far smaller than the wavelength, and a value for a range is a mean over photon energy. The dip is the lowest clear local minimum from 390 to 750 nm, and its place is only rough.", "The lowest plasmon is taken as the first energy at which ε₁ rises through zero with an ε₂ under 2, or under 5 if that zero is sharp. The strongest peak of energy loss can lie far higher. Over 8 eV ε₁ often grazes zero, so the plasmon can be many eV wide, and another zero could have counted. Its energy hasn't been tested against measurement."], "structure": {"cell": {"a": 4.242, "c": 11.092}, "sites": [["Ca", "2g", 0, 0.5, 0.2474], ["Ag", "1a", 0, 0, 0], ["Ga", "1b", 0.5, 0.5, 0], ["Ga", "2g", 0, 0.5, 0.6394], ["Al", "1c", 0.5, 0.5, 0.5], ["Al", "1d", 0, 0, 0.5], ["Al", "2g", 0, 0.5, 0.865]], "relaxed_in": "r²SCAN", "starting_structure": "a calculated one from the Alexandria database"}, "values": {"unscreened_plasma_energy_of_free_electrons_eV": 4.23, "least_unscreened_plasma_energy_over_polarisations_eV": 1.76, "polarisation_of_plasmon_and_onset": "across c", "lowest_plasmon_eV": 13.34, "interband_onset_eV": null, "reflectance_percent": {"450 nm": 61, "550 nm": 58, "633 nm": 52, "650 nm": 52}, "permittivity_at_633_nm": {"ε1": 8.3, "ε2": 23}, "dip_in_reflectance": {"wavelength_nm": 740, "reflectance_percent": 50}, "interband_ε2": {"0.5 eV": 31, "0.75 eV": 27, "1 eV": 31, "1.25 eV": 19, "1.5 eV": 27, "2 eV": 24, "3 eV": 23, "5 eV": 5.7}, "colour_CIELAB": {"L*": 80, "a*": -1, "b*": -4, "C*": 4}, "sunlight_absorbed_by_an_opaque_piece_percent": 41, "daylight_through_a_10_nm_film_percent": 15, "width_of_hyperbolic_range_eV": 0.27, "absorption_of_a_small_sphere_in_water_um2_per_um3": {"400 to 700 nm": 9.4, "700 to 1350 nm": 5.7}, "mean_interband_ε2_from_800_to_2500_nm": 26}, "ground_state": {"method": "r²SCAN", "program": "dft", "energy_above_hull_meV_per_atom": 24, "magnetic_order": "none"}, "notes_on_the_results": {"notes": ["The free electrons' plasma energy is 4.23 eV (5.0 across c and 1.8 along c). The plasmon is given for light polarised across c, where the crystal conducts best. That polarisation's ε₁ first rises through zero at 1.35 eV, but with an ε₂ of 14 that is too damped to count as a plasmon. The lowest zero that is sharp, or has little loss, is the plasmon at 13.34 eV.", "Up to 8 eV, the mean ε₂ of the transitions between bands has a local peak of 29 at 2.2 eV. For light polarised across c, the ε₂ of the transitions between bands is already over 1 at 0.3 eV, the lowest energy that is looked at, so no onset is given. A clear window, in which it stays under 1 just above the plasmon, is looked for only where the plasmon lies under 5 eV.", "At 633 nm, by axis, ε is 12 + 20i across c and 0.76 + 31i along c. Depending on the polarisation, it reflects 49% across c and 60% along c, a contrast of 11 points.", "The absorption of a small sphere of it in water has no strong, clear peak between 0.5 and 5 eV, but rises to 80 μm² per μm³ by 5 eV. The sphere's plasmon needs ε₁ near −3.5 and a small ε₂.", "From 0.39 eV to 0.66 eV the crystal is hyperbolic: ε₁ is negative for one polarisation and positive for another, and in both larger in size than ε₂. The loss matters least at 0.42 eV, where ε is −110 + 81i across c and 23 + 16i along c. Its lower end is set by the positive ε₁, and just beyond it ε is 18 + 18i along c. Its upper end is set by the negative ε₁, and just beyond it ε is −39 + 39i across c."]}, "run_times": {"this_property": ["r²SCAN single point with independent-particle optics (10 atoms, 300 k-points, 75-point k-mesh for the optics, 114 bands, k·p interpolation between the k-points): 78 s on 4 vCPUs (AMD EPYC)."]}}